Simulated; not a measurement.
{"formula": "Pd9PtSn2", "space_group": "P4/mmm", "property": "relaxed structure and formation energy", "method": {"name": "r²SCAN", "program": "dft", "known_error": "On alloys and other crystals with few anions or none in our tests, it missed measured formation enthalpies by 0.05 eV per atom and volumes by 1.5% on average. Its competing phases and elements may have used any of our builds. Put on one zero, their energies agreed within 0.13 meV per atom in nine of ten, but about one magnetic run in fifty ended in another state."}, "notes": ["A learned potential took the relaxation's first steps, and DFT finished it. No distortion of lower symmetry was looked for, except any that an order of spins or orbitals brings, so the crystal may be unstable against one.", "The values with spin–orbit coupling rest on a further run, with no atom moved. All the others leave it out.", "The hull is built from a list of measured and predicted phases of these elements, in the same method. Most of those were relaxed by a learned potential and then loosely by DFT, which in a few left the potential's cell as it was.", "In our tests the cohesive energies of 22 transition metals missed by 0.4 eV per atom on average, and a compound carries its elements' errors in proportion.", "The states at the Fermi level are averaged over about 0.1 eV.", "A label such as Pd1 counts that element's sites, in the structure's order.", "The formation energy is relative to fcc Pd (ferromagnetic in r²SCAN, unlike the real metal; the moments lower that metal by about 10 meV per Pd atom), fcc Pt and grey Sn.", "Our list of phases has no other structure of this formula, so none was compared.", "r²SCAN puts grey tin, the reference for Sn, about 0.1 eV per atom too far below white tin, the metal (against the real difference in Mehl et al., arXiv:2010.07168). So a metal's formation energy can be about 0.1 eV too high for each Sn atom, as our fit to measured intermetallics also finds, with a wide scatter. That changes its energy above the hull only where elemental Sn is a competing phase."], "values": {"formation_energy_eV_per_atom": -0.328, "energy_above_hull_meV_per_atom": 23, "cohesive_energy_eV_per_atom": 4.42, "band_gap_eV": 0.0, "states_at_fermi_level_per_eV_per_atom": 0.61, "unenhanced_sommerfeld_coefficient_mJ_per_K2_per_mol_of_atoms": 1.43, "density_g_per_cm3": 12.29, "volume_Å3_per_atom": 15.65, "magnetic_order": "none", "formation_energy_with_spin_orbit_eV_per_atom": -0.326, "band_gap_with_spin_orbit_eV": 0.0, "states_at_fermi_level_with_spin_orbit_per_eV_per_atom": 0.66, "dimensions_of_bonding": 3, "is_polar": false, "nearest_neighbours_Å": {"Pd–Sn": 2.78, "Pd–Pd": 2.79, "Pd–Pt": 2.79}, "neighbours": {"Pd1": "8 Pd at 2.79 Å and 4 Pt at 2.83 Å [cuboctahedron]", "Pd2": "8 Pd (4 at 2.82 and 4 at 2.83 Å) and 4 Sn at 2.83 Å [cuboctahedron]", "Pd3": "8 Pd (4 at 2.80 and 4 at 2.82 Å) and 4 Sn at 2.83 Å [cuboctahedron]", "Pd4": "2 Sn at 2.78 Å, 8 Pd (2 at 2.79, 2 at 2.80 and 4 at 2.83 Å) and 2 Pt at 2.79 Å [cuboctahedron]", "Pt": "12 Pd (8 at 2.79 and 4 at 2.83 Å) [cuboctahedron]", "Sn": "12 Pd (4 at 2.78 and 8 at 2.83 Å) [cuboctahedron]"}, "shortest_distances_of_other_pairs_Å": {"Pt–Sn": 3.87, "Pt–Pt": 4.0, "Sn–Sn": 4.0}, "lowest_mixture_of_other_formulas": [{"formula": "Pd5Sn", "space_group": "Cmme", "share_of_atoms": 0.688, "formation_energy_eV_per_atom": -0.353, "structure_is_by_analogy": true}, {"formula": "Pd4Pt4Sn", "space_group": "I4/mmm", "share_of_atoms": 0.188, "formation_energy_eV_per_atom": -0.242, "structure_is_from": "Alexandria"}, {"formula": "Pd3Sn", "space_group": "Pm-3m", "share_of_atoms": 0.125, "formation_energy_eV_per_atom": -0.5, "structure_is_from": "the Materials Project"}], "energy_above_that_mixture_meV_per_atom": 23}, "structure": {"cell": {"a": 3.996, "c": 11.764}, "sites": [["Pd", "1a", 0, 0, 0], ["Pd", "2e", 0, 0.5, 0.5], ["Pd", "2g", 0, 0, 0.3314], ["Pd", "4i", 0, 0.5, 0.1651], ["Pt", "1c", 0.5, 0.5, 0], ["Sn", "2h", 0.5, 0.5, 0.3291]], "relaxed_in": "r²SCAN", "before_relaxation": {"source": "a calculated one from the Alexandria database", "space_group": "P4/mmm", "cell": {"a": 4.027, "c": 11.919}, "sites": [["Pd", "1a", 0, 0, 0], ["Pd", "2e", 0, 0.5, 0.5], ["Pd", "2g", 0, 0, 0.3318], ["Pd", "4i", 0, 0.5, 0.1648], ["Pt", "1c", 0.5, 0.5, 0], ["Sn", "2h", 0.5, 0.5, 0.3296]]}}, "notes_on_the_results": {"notes": ["The relaxed crystal is itself among the listed phases, one from Alexandria.", "No lower state came from starting with parallel or opposed spins."]}, "run_times": {"relaxation_and_ground_state": ["The learned potential PET-MAD, first guess at the structure, which DFT may not use (12 atoms): 9 s on 4 vCPUs (AMD EPYC).", "r²SCAN single point, 9 runs (12 atoms): from 10 s (196 k-points, light settings) to 20 s (486 k-points) on 4 vCPUs, summing to 2.2 min.", "r²SCAN single point, 3 runs (24 atoms, spin-polarised, light settings): from 15 s (98 k-points) to 27 s (128 k-points) on 16 vCPUs (AMD EPYC), summing to 60 s.", "r²SCAN relaxation (12 atoms, 196 k-points, 5 steps): 9 s on 16 vCPUs (AMD EPYC).", "r²SCAN single point with band energies (12 atoms, 256 k-points, bands at 126 k-points): 15 s on 16 vCPUs (AMD EPYC).", "r²SCAN single point with density of states (12 atoms, 150 k-points, 1,200-point k-mesh for the density of states): 13 s on 16 vCPUs (AMD EPYC).", "r²SCAN+SOC single point with density of states (12 atoms, 150 k-points, 1,200-point k-mesh for the density of states): 24 s on 16 vCPUs (AMD EPYC).", "Together these used 42 vCPU-minutes."]}}